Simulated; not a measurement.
{"formula": "CaAgGa3", "space_group": "Cmcm", "property": "optical response and colour of a metal", "method": {"name": "r²SCAN", "program": "dft", "known_error": "In our tests on 21 metals, its reflectance near 633 nm missed the measured one by 4 percentage points in the median, but by 19 to 28 in copper, TiN and AuAl₂, and in an earlier test by 38 in VN."}, "notes": ["The spectrum is that of independent particles, without local fields or spin–orbit coupling. The free electrons' damping isn't calculated, but taken as 0.1 eV. The transitions between bands are smeared by 0.1 eV, and their lifetimes, which would smooth peaks and dips, are left out.", "A reflectance is a flat surface's at normal incidence, and the colour is that of its mirror reflection in daylight. They and ε are means over polarisations. The film is free-standing and has that mean ε, and the sunlight is AM1.5G. The sphere is far smaller than the wavelength, and a value for a range is a mean over photon energy. The dip is the lowest clear local minimum from 390 to 750 nm, and its place is only rough.", "r²SCAN puts the filled d bands of Ag too high, so any transitions from them begin too low, in a true metal by some tenths of an eV.", "The lowest plasmon is taken as the first energy at which ε₁ rises through zero with an ε₂ under 2, or under 5 if that zero is sharp. The strongest peak of energy loss can lie far higher. Over 8 eV ε₁ often grazes zero, so the plasmon can be many eV wide, and another zero could have counted. Its energy hasn't been tested against measurement."], "caution": "The crystal's structure or ground state is in some doubt; see the notes after the results.", "structure": {"cell": {"a": 6.015, "b": 11.307, "c": 5.896}, "sites": [["Ca", "4c", 0, 0.2503, 0.25], ["Ag", "4c", 0, 0.6351, 0.25], ["Ga", "4c", 0, 0.8592, 0.25], ["Ga", "8e", 0.2395, 0, 0]], "relaxed_in": "r²SCAN", "starting_structure": "a calculated one from the Alexandria database"}, "values": {"unscreened_plasma_energy_of_free_electrons_eV": 5.49, "least_unscreened_plasma_energy_over_polarisations_eV": 5.06, "polarisation_of_plasmon_and_onset": "along c", "lowest_plasmon_eV": 12.51, "interband_onset_eV": null, "reflectance_percent": {"450 nm": 54, "550 nm": 59, "633 nm": 57, "650 nm": 57}, "permittivity_at_633_nm": {"ε1": -3.9, "ε2": 16}, "dip_in_reflectance": {"wavelength_nm": 460, "reflectance_percent": 54}, "interband_ε2": {"0.5 eV": 65, "0.75 eV": 49, "1 eV": 37, "1.25 eV": 29, "1.5 eV": 22, "2 eV": 16, "3 eV": 16, "5 eV": 4.9}, "plasmonic_quality_−ε1/ε2_at_633_nm": 0.24, "colour_CIELAB": {"L*": 81, "a*": -1, "b*": 3, "C*": 3}, "sunlight_absorbed_by_an_opaque_piece_percent": 34, "daylight_through_a_10_nm_film_percent": 26, "width_of_hyperbolic_range_eV": 0.0, "absorption_of_a_small_sphere_in_water_um2_per_um3": {"400 to 700 nm": 15, "700 to 1350 nm": 5.4}, "mean_interband_ε2_from_800_to_2500_nm": 38}, "ground_state": {"method": "r²SCAN", "program": "dft", "energy_above_hull_meV_per_atom": 26, "magnetic_order": "none"}, "notes_on_the_results": {"notes": ["The free electrons' plasma energy is 5.49 eV (5.5 along a, 5.1 along b and 5.8 along c). The plasmon is given for light polarised along c, where the crystal conducts best. With the transitions between bands, the lowest plasmon lies at 12.51 eV, where that polarisation's ε₁ rises through zero and ε₂, with the free electrons' part, is 0.48.", "For light polarised along c, the ε₂ of the transitions between bands is already over 1 at 0.3 eV, the lowest energy that is looked at, so no onset is given. A clear window, in which it stays under 1 just above the plasmon, is looked for only where the plasmon lies under 5 eV.", "At 633 nm, by axis, ε is −10 + 16i along a, 8.1 + 14i along b and −9.7 + 18i along c. Depending on the polarisation, it reflects 65% along a, 43% along b and 64% along c, a contrast of 22 points.", "The absorption of a small sphere of it in water has no strong, clear peak between 0.5 and 5 eV, but rises to 104 μm² per μm³ by 5 eV. The sphere's plasmon needs ε₁ near −3.5 and a small ε₂.", "From 1.64 eV to 2.89 eV, ε₁ is negative for one polarisation and positive for another. But to count as hyperbolic it has to be larger in size than ε₂ in both, and no such range is 0.05 eV wide. Within that stretch it comes nearest at 1.92 eV, where ε is −11 + 16i along a, 7.7 + 13i along b and −9.9 + 18i along c.", "The remaining notes are on the crystal's structure and ground state.", "Another structure of this formula, one built by analogy with a form of EuAgGa₃, in space group I-4m2, lies 22 meV per atom below the crystal."]}, "run_times": {"this_property": ["r²SCAN single point with independent-particle optics (10 atoms, 300 k-points, 138 bands, k·p interpolation between the k-points): 1.7 min on 4 vCPUs (AMD EPYC)."]}}